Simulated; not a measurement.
{"material": "amorphous Hf₆₃Y₃₇ oxide", "family": "amorphous high-κ oxides", "design": {"base": "Hf", "second": "Y", "second_percent": 37, "third": null, "third_percent": 0, "fourth": null, "fourth_percent": 0, "nitrogen": 0}, "nominal_atomic_percent": {"Hf": 22.38, "O": 64.48, "Y": 13.14}, "method": "One cell of this glass, which learned potentials quenched from the melt and DFT then relaxed. One cell's values scatter about the glass's. Springs kept the hot anions from pairing. So fast a quench leaves more disorder than a real glass has, and the composition may really crystallise or unmix. VASP then calculated the cells in r²SCAN+rVV10 at one k-point, without spin. A cell counts as relaxed if no force is over 0.15 eV/Å. A learned potential proposes how the ions follow a strain or a field, and directions in which it slides are pinned. That can leave one cell's modulus a fifth too high. The moduli are Voigt's averages, an upper bound. Neighbours are counted within 1.32 times the cation's usual distance to its three nearest anions, and their means are over the cations. The mean bond length averages each kind of bond's median. The formation energy is from the elements' crystals and molecules, whose runs had their own cutoff and k-meshes, with no correction. The electrons' responses are plain r²SCAN's. The spectrum is of independent electrons on a finer mesh, with the empty bands raised by HSE06's shift. Tauc's line is fitted where α is 30,000 to 200,000 per cm, and no gap is given where it ends well below the cells' lowest transitions. The index is at 633 nm, from ε∞ in a finite field, with that spectrum's dispersion.", "check_against_measurements": {"summary": "Against measurements on dense films and bulk glasses of oxides and oxynitrides, this method's mean error, and its root-mean-square error in a change, were: density 1% low and 5% (45 cases); Young's modulus 18% low and 21% (29 cases); index 1% high and 3% (34 cases); dielectric constant κ 3% low and 37% (76 cases); Tauc gap 13% low and 23% (31 cases, and 1 with no value). Over amorphous materials of all sorts, they were 1% high and 2% for 50 bond lengths, and 1% high and 13% for 53 coordination numbers. No formation energy or thermal conductivity was compared.", "properties": {"density": {"bar": "met", "least_change_taken_as_resolved": "12%"}, "Young's modulus": {"bar": "missed, with an error in a change of 21% (23% among films), against a bar of 11% and 64% for predicting no change", "least_change_taken_as_resolved": "26%"}, "refractive index": {"bar": "missed, with an error in a change of 4.1% among films, against a bar of 3.5% and 19% for predicting no change", "least_change_taken_as_resolved": "7%"}, "dielectric constant κ": {"bar": "missed, with an error in a change of 37% (45% among films), against a bar of 15% and 90% for predicting no change", "least_change_taken_as_resolved": "57%"}, "Tauc gap": {"bar": "missed, with an error in a change of 23%, against a bar of 9% and 39% for predicting no change", "least_change_taken_as_resolved": "26%"}, "mean bond length": {"bar": "missed, with an error in a change of 2.7% among films, against a bar of 2% and 22% for predicting no change", "least_change_taken_as_resolved": "4%"}, "mean coordination number": {"bar": "missed, with an error in a change of 13% (15% among films), against a bar of 10% and 69% for predicting no change", "least_change_taken_as_resolved": "17%"}}}, "atoms_in_the_cell": {"Hf": 23, "O": 67, "Y": 14}, "density_g_per_cm3": 7.625, "youngs_modulus_gpa": 100.361, "mean_coordination": 6.27, "mean_bond_length_angstrom": 2.174, "formation_energy_ev_per_atom": -3.76, "bulk_modulus_gpa": 98.072, "shear_modulus_gpa": 37.746, "failures": [], "structure_from_the_learned_potential": {"cubic_cell_side_angstrom": 11.223, "positions_angstrom": {"Hf": [[11.119, 2.416, 1.268], [5.336, 7.049, 8.037], [9.259, 3.643, 4.389], [1.099, 0.184, 7.894], [8.466, 8.441, 1.633], [7.301, 9.064, 9.451], [6.476, 1.491, 8.768], [2.907, 3.444, 2.796], [2.819, 4.97, 8.06], [2.496, 1.883, 10.406], [8.979, 1.43, 6.614], [8.998, 6.819, 5.012], [1.062, 6.099, 5.123], [4.248, 7.435, 0.065], [3.157, 6.932, 2.993], [5.866, 1.483, 3.979], [6.822, 9.872, 6.174], [3.54, 1.675, 6.959], [0.462, 1.011, 4.581], [5.717, 9.357, 3.16], [5.912, 0.426, 0.762], [8.285, 3.017, 10.602], [10.571, 5.737, 2.174]], "O": [[4.932, 6.17, 3.444], [5.583, 6.09, 0.582], [9.408, 1.841, 0.454], [9.315, 6.443, 6.967], [3.68, 6.443, 6.934], [3.951, 0.332, 0.105], [0.806, 9.707, 6.953], [7.881, 2.089, 4.556], [7.269, 6.986, 8.972], [9.653, 7.394, 3.097], [3.857, 3.649, 6.814], [10.639, 1.237, 7.721], [8.945, 3.458, 6.636], [3.235, 3.765, 9.748], [1.871, 2.135, 8.365], [1.825, 0.992, 6.081], [1.103, 5.29, 9.07], [9.344, 4.458, 9.506], [7.878, 5.216, 4.342], [2.14, 1.805, 3.426], [1.258, 4.825, 6.644], [10.532, 5.303, 4.439], [6.466, 3.629, 8.911], [8.271, 9.688, 7.821], [0.029, 6.358, 0.367], [3.199, 10.755, 7.537], [6.213, 5.894, 6.692], [8.746, 6.4, 1.092], [1.676, 11.055, 9.795], [2.412, 7.757, 4.733], [9.682, 3.858, 2.396], [10.793, 2.659, 5.214], [0.646, 2.994, 10.551], [4.251, 6.094, 9.487], [7.081, 0.626, 6.918], [2.94, 6.241, 1.117], [8.435, 1.842, 8.84], [1.558, 10.457, 4.031], [1.352, 9.335, 1.513], [6.949, 10.764, 4.251], [2.877, 8.49, 10.157], [9.858, 0.125, 5.204], [6.999, 10.077, 1.515], [4.795, 0.044, 2.694], [9.708, 9.823, 2.288], [8.635, 8.665, 10.853], [8.109, 8.535, 5.484], [0.978, 6.719, 2.984], [5.645, 9.031, 7.71], [1.003, 4.097, 1.912], [2.661, 5.07, 4.1], [1.467, 1.214, 0.854], [6.4, 10.917, 9.873], [6.387, 1.996, 10.803], [4.174, 8.528, 2.007], [10.709, 1.209, 2.817], [4.815, 3.227, 3.739], [10.748, 8.161, 9.239], [5.485, 8.597, 10.266], [6.855, 1.498, 2.174], [6.969, 7.823, 2.809], [5.062, 9.195, 5.052], [4.692, 0.948, 5.525], [4.42, 1.383, 8.785], [10.969, 7.692, 5.355], [3.525, 3.175, 0.912], [7.247, 4.136, 0.607]], "Y": [[4.089, 10.259, 9.432], [9.566, 6.606, 10.195], [11.163, 3.535, 8.222], [10.151, 8.618, 7.231], [6.879, 5.591, 2.21], [4.74, 5.047, 5.284], [0.928, 9.065, 10.656], [0.208, 8.836, 3.329], [5.241, 4.18, 10.735], [2.595, 11.061, 2.056], [2.849, 9.707, 5.672], [7.864, 4.97, 7.771], [8.681, 0.38, 2.974], [1.691, 4.936, 11.11]]}}, "structure_relaxed_by_dft": {"cubic_cell_side_angstrom": 11.183, "positions_angstrom": {"Hf": [[11.079, 2.406, 1.261], [5.318, 7.054, 8.024], [9.22, 3.617, 4.376], [1.1, 0.162, 7.883], [8.444, 8.408, 1.629], [7.294, 9.061, 9.413], [6.443, 1.496, 8.724], [2.903, 3.44, 2.79], [2.814, 4.976, 8.027], [2.501, 1.866, 10.377], [8.967, 1.421, 6.593], [8.953, 6.791, 4.99], [1.062, 6.069, 5.107], [4.241, 7.417, 0.073], [3.136, 6.917, 2.977], [5.857, 1.465, 3.973], [6.796, 9.867, 6.146], [3.516, 1.679, 6.94], [0.449, 0.979, 4.585], [5.711, 9.318, 3.148], [5.891, 0.421, 0.75], [8.269, 2.977, 10.582], [10.537, 5.713, 2.156]], "O": [[4.914, 6.154, 3.419], [5.576, 6.067, 0.579], [9.352, 1.771, 0.497], [9.288, 6.423, 6.943], [3.665, 6.456, 6.905], [3.933, 0.329, 0.107], [0.818, 9.678, 6.876], [7.854, 2.065, 4.52], [7.26, 6.986, 8.938], [9.621, 7.357, 3.087], [3.851, 3.65, 6.786], [10.604, 1.215, 7.727], [8.864, 3.447, 6.608], [3.205, 3.764, 9.701], [1.866, 2.107, 8.343], [1.816, 1.0, 6.065], [1.087, 5.301, 9.034], [9.313, 4.429, 9.493], [7.829, 5.175, 4.349], [2.102, 1.823, 3.422], [1.254, 4.784, 6.621], [10.499, 5.258, 4.415], [6.425, 3.608, 8.857], [8.243, 9.729, 7.788], [0.049, 6.392, 0.357], [3.177, 10.73, 7.522], [6.197, 5.897, 6.677], [8.727, 6.374, 1.073], [1.688, 10.988, 9.78], [2.389, 7.744, 4.709], [9.624, 3.848, 2.365], [10.699, 2.598, 5.277], [0.622, 2.987, 10.513], [4.243, 6.071, 9.456], [7.026, 0.664, 6.866], [2.946, 6.198, 1.114], [8.406, 1.83, 8.816], [1.559, 10.429, 4.012], [1.376, 9.263, 1.522], [6.933, 10.725, 4.218], [2.862, 8.433, 10.109], [9.829, 0.069, 5.21], [6.991, 10.034, 1.504], [4.787, 0.039, 2.684], [9.698, 9.784, 2.279], [8.622, 8.652, 10.812], [8.088, 8.511, 5.485], [0.979, 6.68, 2.978], [5.629, 9.038, 7.689], [0.983, 4.099, 1.902], [2.654, 5.055, 4.091], [1.451, 1.196, 0.853], [6.379, 10.886, 9.856], [6.366, 1.994, 10.758], [4.163, 8.507, 1.988], [10.665, 1.234, 2.834], [4.802, 3.217, 3.718], [10.684, 8.177, 9.169], [5.477, 8.556, 10.213], [6.819, 1.505, 2.153], [6.962, 7.781, 2.825], [5.055, 9.157, 5.034], [4.653, 0.921, 5.501], [4.39, 1.381, 8.777], [10.919, 7.649, 5.327], [3.498, 3.137, 0.894], [7.222, 4.114, 0.595]], "Y": [[4.068, 10.211, 9.403], [9.538, 6.593, 10.132], [11.126, 3.513, 8.208], [10.1, 8.634, 7.157], [6.867, 5.545, 2.203], [4.756, 5.04, 5.261], [0.906, 8.98, 10.633], [0.22, 8.796, 3.341], [5.219, 4.163, 10.688], [2.592, 11.009, 2.047], [2.862, 9.689, 5.65], [7.834, 4.962, 7.753], [8.651, 0.393, 2.897], [1.688, 4.923, 11.064]]}}, "run_times": ["melt and quench on the learned potential PET-MAD-S 1.6 (with VASP's single points, to correct its pressure), 6 runs (96 to 104 atoms): 3,754 to 8,834 s each on 4 vCPUs (AMD EPYC, Intel Xeon).", "r²SCAN+rVV10 relaxation in VASP, 6 runs (96 to 104 atoms): 282 to 2,022 s each on 16 vCPUs (AMD EPYC, Intel Xeon).", "r²SCAN response to a field in VASP, 4 runs (96 to 104 atoms): 823 to 2,108 s each on 16 vCPUs (AMD EPYC, Intel Xeon).", "r²SCAN+rVV10 force constants in VASP, 4 runs (96 to 104 atoms): 548 to 1,080 s each on 16 vCPUs (AMD EPYC, Intel Xeon).", "r²SCAN+rVV10 elastic constants in VASP, 6 runs (96 to 104 atoms): 655 to 1,992 s each on 16 vCPUs (AMD EPYC, Intel Xeon).", "HSE06 levels in VASP, 4 runs (96 to 104 atoms): 265 to 337 s each on 16 vCPUs (AMD EPYC, Intel Xeon).", "r²SCAN optical spectrum in VASP, 4 runs (96 to 104 atoms): 811 to 2,467 s each on 16 vCPUs (AMD EPYC)."]}